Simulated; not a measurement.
{"step": "Si–Ge + H₂O → Si–OH + H–Ge", "site": "one of the stack's own Si–Ge bonds", "place": "0.2 Å into the amorphous SiO₂ from interface 2, Ge(001) under SiO₂", "stack": "SiO₂ on Ge(001)", "series": ["the reactions of one bond (at Ge8–Si100, one of the stack's own Si–Ge bonds) in a stack of SiO₂ on Ge(001), by the reagent"], "model": "The clean cell has 201 atoms and is 11.4 × 11.4 Å in the plane. It repeats 17 Å of Ge and 12 Å of amorphous SiO₂, with no vacuum. In the plane the Ge has r²SCAN's lattice constant (a = 5.677 Å). The film is one small, fully bonded network of about 2.2 g/cm³, which stands in for the glass. The channel's atoms with one, two and three bonds to O number 2, 5 and 0 at interface 1, and 2, 6 and 0 at interface 2. The cell is one of 48 networks that were annealed by switching bonds under a model of springs, with four H atoms on chosen sorts of site. The learned potential PET-MAD relaxed the lowest, and r²SCAN chose among eight for a low energy, a clean gap, a small field in the channel and a usual density. The cell was aged until 47 anneals and pushes with PET-MAD proposed nothing that r²SCAN put 0.01 eV lower. r²SCAN then relaxed its atoms and its period. A real interface has many local structures, and this is only one.", "method": "Plane-wave PAW DFT in our DFT code, with waves that fade out about a cutoff of 510 eV and end at 561, the one k-point (¼, ¼, ¼) and 0.01 eV of Gaussian smearing. A model of springs sketched routes for this step, with its possible partners and the sides from which they meet. A learned potential followed those, and proposed 2 routes. The meta-GGA r²SCAN took a single point at each one's top, and relaxed the ends of the lowest 1, with all atoms free in a fixed lattice. It ran a climbing-image nudged elastic band of five inner images on 1 of them. The screened hybrid HSE06 then relaxed that route's ends and band again. The values in the double range-separated hybrid HISS are single points on HSE06's structures. The values in r²SCAN+rVV10 and the GGA RPBE are single points on r²SCAN's structures. The periodic images of each stage's fitted dipole are removed by this study's own model of layered dielectrics. Every functional's start, top and end were solved with a search for lower electronic states. This is one step at one site of one model, and another mechanism can be lower. The energies have no vibrations, tunnelling or temperature.", "known_errors": "Against 10 measured activation energies of H₂'s reaction with dangling bonds and of the H's loss, with zero-point terms, HSE06 was 0.35 eV off on average (16% of their size). That missed our marks, but beat predicting no change between like cases. The others' mean misses were: HISS 0.36 eV (17%), r²SCAN 0.39 eV (18%). At the Si and Ge of a channel, its barriers counted from H₂ in the gas were on average 0.33 eV too low (21%), and its energies to free an H atom 0.48 eV too high (18%). Some of the measured barriers count from H₂ dissolved in the oxide, which could move that first error by 0.1 eV (6%) either way. Those are all in Si, SiGe, SiC or SiO₂, and no other material's, passivant's or step's energy was checked. In 162 cases drawn at random, a wider search from another seed found a top over 0.1 eV lower in r²SCAN for 11, by up to 1.05 eV (65% of its barrier). In 124 cases, VASP's r²SCAN barrier on the same structures differed by 0.01 eV on average (0.9%).", "notes": ["In HSE06 the step between the relaxed ends differs from its name, as Si100–O202 is bonded at both ends.", "The two paths differ in whether Si100–O202 changes, so some of the functionals' spread may come from that."], "conventions": "The reaction energy is the end's less the start's. Each is this route's own local minimum, with the reactants or the products side by side, and their lowest form can lie well under it. Atoms keep their numbers in the clean stack, but for added ones and the site's own H, which follow those, and z runs across the layers. Each near atom is given in one periodic image, so a bond may cross the cell's edge. An IAO charge is an atom's charge in our DFT code's intrinsic atomic orbitals.", "bonds_in_HSE06": {"broken": ["Ge8–Si100", "O202–H204"], "formed": ["Ge8–H204"]}, "barrier_eV": {"HSE06": 1.02, "HISS": 1.12, "r²SCAN": 0.96, "r²SCAN+rVV10": 0.95, "RPBE": 0.9}, "reverse_barrier_eV": {"HSE06": 0.97, "HISS": 1.14, "r²SCAN": 1.01, "r²SCAN+rVV10": 1.0, "RPBE": 0.8}, "reaction_energy_eV": {"HSE06": 0.05, "HISS": -0.02, "r²SCAN": -0.06, "r²SCAN+rVV10": -0.05, "RPBE": 0.1}, "eV over the neutral site alone and H₂O in the gas": {"start": {"HSE06": 0.01, "HISS": -0.05, "r²SCAN": -0.21, "r²SCAN+rVV10": -0.42, "RPBE": 0.49}, "top": {"HSE06": 1.02, "HISS": 1.07, "r²SCAN": 0.74, "r²SCAN+rVV10": 0.53, "RPBE": 1.39}, "end": {"HSE06": 0.05, "HISS": -0.07, "r²SCAN": -0.27, "r²SCAN+rVV10": -0.47, "RPBE": 0.59}}, "agreement_of_the_functionals": {"spread_of_the_barrier": "0.22 eV, or 22% of HSE06's barrier", "all_give_the_reaction_energy_one_sign": false}, "paths": {"HSE06": {"distance_along_it_angstrom": [0.0, 1.44, 2.85, 4.2, 5.33, 6.45, 7.68], "uncorrected_energy_eV": [0.0, 0.24, 0.73, 1.03, 0.23, 0.09, 0.04], "lengths_angstrom": {"Ge8–Si100": [2.37, 2.42, 2.63, 3.29, 3.54, 3.36, 3.31], "Ge8–H204": [3.54, 3.17, 2.72, 1.97, 1.49, 1.5, 1.51], "Si100–O202": [2.18, 2.02, 1.83, 1.72, 1.62, 1.63, 1.64], "O202–H204": [0.96, 0.97, 0.96, 1.08, 1.93, 2.27, 2.36]}}, "r²SCAN": {"distance_along_it_angstrom": [0.0, 1.42, 2.73, 4.11, 5.33, 6.57, 7.84], "uncorrected_energy_eV": [0.0, 0.23, 0.67, 0.97, 0.17, 0.0, -0.06], "lengths_angstrom": {"Ge8–Si100": [2.37, 2.42, 2.6, 3.25, 3.53, 3.35, 3.34], "Ge8–H204": [3.54, 3.18, 2.8, 2.06, 1.49, 1.5, 1.51], "Si100–O202": [2.2, 2.03, 1.86, 1.73, 1.62, 1.64, 1.64], "O202–H204": [0.97, 0.97, 0.97, 1.05, 1.94, 2.29, 2.38]}}}, "hydrogen's_vibrations_in_r²SCAN": {"moving_atoms_with_all_others_held": ["H204"], "harmonic_modes_per_cm": {"start": [438, 1124, 3658], "top": [657, 764, 2223], "end": [725, 810, 2219]}, "note": "The top's unstable mode needs atoms that are held here, so it isn't among these, and the top's zero-point term keeps a mode too many.", "zero_point_energy_to_add_eV": {"barrier": {"H": -0.098, "D": -0.069}, "reverse_barrier": {"H": -0.007, "D": -0.005}, "reaction_energy": {"H": -0.091, "D": -0.064}}}, "rates": {"about": "Estimates as (kT/h) exp(−barrier/kT), with any zero-point term above, and with no entropy or tunnelling. They are for atoms that already lie as at that end, so the supply of a reactant isn't in them. A barrier under 0.15 eV has none, nor has a path with no top between its ends, or an end that is held or that lies over a dip. The isotope ratio is from the harmonic partition functions of the modes above. An error of 0.1 eV is a factor of 18 at 125 °C, and of 6 at 400 °C.", "forward at 125 °C": {"log10_per_second": {"HSE06": 1.2, "HISS": 0.0, "r²SCAN": 2.0, "r²SCAN+rVV10": 2.1, "RPBE": 2.8}, "spread_in_decades": 2.8, "rate_over_that_with_D_for_every_moving_H": 2.3}, "forward at 400 °C": {"log10_per_second": {"HSE06": 6.2, "HISS": 5.5, "r²SCAN": 6.7, "r²SCAN+rVV10": 6.8, "RPBE": 7.1}, "spread_in_decades": 1.6, "rate_over_that_with_D_for_every_moving_H": 1.6}, "reverse at 125 °C": {"log10_per_second": {"HSE06": 0.7, "HISS": -1.4, "r²SCAN": 0.2, "r²SCAN+rVV10": 0.3, "RPBE": 2.9}, "spread_in_decades": 4.3, "rate_over_that_with_D_for_every_moving_H": 1.0}, "reverse at 400 °C": {"log10_per_second": {"HSE06": 5.9, "HISS": 4.7, "r²SCAN": 5.6, "r²SCAN+rVV10": 5.7, "RPBE": 7.2}, "spread_in_decades": 2.5, "rate_over_that_with_D_for_every_moving_H": 1.0}}, "electrons_in_HSE06": {"gap of Ge, eV": 0.67, "start": {"iao_charges": {"O202": -0.71, "H203": 0.41, "H204": 0.42, "Ge8": 0.46, "Si100": 1.18}}, "top": {"iao_charges": {"O202": -0.69, "H203": 0.43, "H204": 0.3, "Ge8": 0.28, "Si100": 1.56}}, "end": {"iao_charges": {"O202": -0.84, "H203": 0.41, "H204": -0.07, "Ge8": 0.65, "Si100": 1.52}}}, "ends_in_HSE06": {"start": [{"atom": "O202", "bonds_angstrom": {"H204": 0.963, "H203": 0.968, "Si100": 2.182}, "bond_angles_degrees": [107.6, 109.5, 126.0]}, {"atom": "H203", "bonds_angstrom": {"O202": 0.968}}, {"atom": "H204", "bonds_angstrom": {"O202": 0.963}}, {"atom": "Ge8", "bonds_angstrom": {"O145": 1.807, "Si100": 2.373, "Ge14": 2.46, "Ge11": 2.531}, "bond_angles_degrees": [99.5, 104.0, 111.1, 111.7, 114.6, 114.7]}, {"atom": "Si100", "bonds_angstrom": {"H101": 1.467, "O140": 1.639, "O150": 1.653, "O202": 2.182, "Ge8": 2.373}}], "end": [{"atom": "O202", "bonds_angstrom": {"H203": 0.963, "Si100": 1.641}, "bond_angles_degrees": [110.4]}, {"atom": "H203", "bonds_angstrom": {"O202": 0.963}}, {"atom": "H204", "bonds_angstrom": {"Ge8": 1.509}}, {"atom": "Ge8", "bonds_angstrom": {"H204": 1.509, "O145": 1.788, "Ge14": 2.409, "Ge11": 2.509}, "bond_angles_degrees": [98.1, 98.9, 106.0, 108.6, 113.3, 129.9]}, {"atom": "Si100", "bonds_angstrom": {"H101": 1.444, "O150": 1.625, "O140": 1.637, "O202": 1.641}, "bond_angles_degrees": [104.1, 106.0, 109.1, 109.7, 112.0, 116.0]}]}, "near_atoms_in_HSE06_angstrom": {"start": {"H204": [-0.05, 1.04, -1.82], "O202": [-0.13, 0.24, -1.3], "H203": [-0.02, -0.52, -1.89], "Ge8": [-0.4, 0.98, 1.7], "Si100": [-1.72, -0.21, 0.13], "O150": [-2.66, -0.62, 1.43], "O145": [0.55, 2.3, 0.91], "O185": [2.09, 1.98, -1.38], "O132": [2.68, 0.88, 0.91], "O140": [-2.74, 0.63, -0.83], "Si118": [2.01, 2.21, 0.23], "H101": [-1.28, -1.52, -0.36], "Ge11": [0.94, -0.48, 3.28], "O188": [1.89, 0.2, -3.29], "O133": [0.54, -2.04, -3.05], "Si106": [2.91, 0.88, -2.25], "O190": [3.49, -0.28, -1.3], "Si113": [-3.06, 0.61, -2.41], "Ge14": [-1.81, 2.16, 3.34], "Si111": [1.61, -1.24, -3.97], "O198": [-2.14, 1.73, -3.14], "O183": [-1.98, -3.74, -0.58], "Ge7": [-3.42, -2.1, 2.0], "O192": [-2.59, -0.82, -3.0], "Si130": [-0.23, -3.46, -3.32], "O165": [-4.18, -2.83, 0.55], "O184": [-4.69, 2.18, 1.52], "O146": [-0.46, 3.38, -4.44]}, "top, those over 0.1 Å from the start": {"H204": [0.0, 0.0, 0.0], "O202": [-0.44, -0.52, -0.83], "H203": [0.02, -1.11, -1.48], "Ge8": [-0.19, 1.02, 1.67], "Si100": [-2.1, -0.68, -0.4], "O150": [-2.22, -0.92, 1.17], "O145": [0.79, 2.52, 1.25], "O185": [1.96, 2.0, -1.25], "O132": [2.79, 0.95, 0.96], "O140": [-2.89, 0.6, -0.96], "Si118": [2.11, 2.31, 0.35], "H101": [-2.41, -1.83, -1.17], "Ge11": [1.03, -0.46, 3.35], "O188": [1.73, 0.2, -3.14], "Si106": [2.78, 0.97, -2.19], "O190": [3.53, -0.15, -1.29], "Si113": [-3.31, 0.67, -2.53], "Ge14": [-1.68, 2.12, 3.31], "Si111": [1.52, -1.19, -3.9], "O198": [-2.35, 1.77, -3.21], "Ge7": [-3.26, -2.16, 1.98], "O192": [-2.98, -0.75, -3.2], "O184": [-4.58, 2.13, 1.52], "O146": [-0.56, 3.41, -4.43]}, "end, those over 0.1 Å from the start": {"H204": [-1.4, 1.0, 0.85], "O202": [0.0, -0.33, -0.5], "H203": [0.45, -0.84, -1.18], "Ge8": [-0.38, 1.21, 1.94], "Si100": [-1.59, -0.75, -0.44], "O150": [-1.97, -1.18, 1.08], "O145": [0.65, 2.42, 1.13], "O185": [2.0, 1.97, -1.3], "O140": [-2.65, 0.37, -0.98], "H101": [-1.69, -1.87, -1.36], "O188": [1.77, 0.15, -3.2], "O133": [0.55, -2.15, -3.05], "Si106": [2.8, 0.88, -2.2], "Si113": [-3.16, 0.55, -2.5], "Ge14": [-1.79, 2.34, 3.53], "O198": [-2.27, 1.72, -3.17], "O183": [-2.01, -3.88, -0.54], "Ge7": [-3.21, -2.15, 1.88], "O192": [-2.84, -0.81, -3.31], "O184": [-4.56, 2.16, 1.53]}}, "run_times": ["r²SCAN relaxation in our DFT code (201 atoms): 65 s on 16 vCPUs (AMD EPYC).", "r²SCAN single point with a search for lower states in our DFT code, 4 runs (201 to 204 atoms): 143 to 284 s each on 16 vCPUs (AMD EPYC, Intel Xeon).", "sketches of the reaction's routes from a model of springs: 5 s on 2 vCPUs (AMD EPYC).", "searches for saddles and their ends with a learned potential, and not DFT (204 atoms): 100 s on one shared H100.", "r²SCAN single point in our DFT code, 2 runs (204 atoms): 131 to 141 s each on 16 vCPUs (Intel Xeon 6975P-C, Intel Xeon Platinum 8488C).", "r²SCAN relaxation of a reaction's end in our DFT code, 2 runs (204 atoms): 169 to 325 s each on 16 vCPUs (Intel Xeon).", "r²SCAN elastic band in our DFT code (204 atoms): 2,497 s on 16 vCPUs (Intel Xeon).", "HSE06 relaxation in our DFT code (201 atoms): 404 s on 16 vCPUs (AMD EPYC).", "HSE06 single point with a search for lower states in our DFT code (201 atoms): 45 s on one H200.", "HSE06 relaxation of a reaction's end in our DFT code, 2 runs (204 atoms): 374 to 712 s each on 16 vCPUs (AMD EPYC, AMD EPYC 9755).", "HSE06 elastic band in our DFT code (204 atoms): 5,917 s on 32 vCPUs (Intel Xeon).", "HSE06 single point with a search for lower states in our DFT code, 3 runs (204 atoms): 40 to 41 s each on one H100.", "HISS single point with a search for lower states in our DFT code, 3 runs (204 atoms): 55 to 72 s each on one H100.", "HISS single point with a search for lower states in our DFT code (201 atoms): 64 s on one H200.", "RPBE single point with a search for lower states in our DFT code, 4 runs (201 to 204 atoms): 155 to 218 s each on 16 vCPUs (Intel Xeon).", "r²SCAN+rVV10 single point with a search for lower states in our DFT code, 4 runs (201 to 204 atoms): 198 to 359 s each on 16 vCPUs (AMD EPYC, AMD EPYC 9755, Intel Xeon).", "r²SCAN displacements of hydrogen in our DFT code, 3 runs (204 atoms): 188 to 372 s each on 16 vCPUs (AMD EPYC, Intel Xeon)."]}